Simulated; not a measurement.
{"formula": "BaRh2", "space_group": "Fd-3m", "property": "surface energy and work function", "of": {"face": "(1 0 0)", "termination": "half a plane of Ba, with 2 Rh at 0.98 Å beneath it as cut"}, "method": {"name": "r²SCAN on a slab", "program": "dft", "known_error": "In our r²SCAN tests, work functions were 0.2 eV too low on average and up to 0.7 (37 faces of 16 crystals), and five elements' mean surface energies within 21% of measurement; compounds' are untested."}, "notes": ["Those differ slightly, which adds to the error of any difference between the runs, and can by itself fail a check.", "The surface stress is rough: in our test on one face of a metal, it went from 0.8 to 1.9 N/m with the mesh and the thickness.", "The cut leaves half of one plane on each side, and a face that ends in a whole plane can have very different values.", "The cut breaks 32.4 Ba–Rh (3.26 Å), 13.0 Rh–Rh (2.78 Å) and 6.5 Ba–Ba (3.40 Å) bonds per nm², for the two new faces together.", "The slab is bare and stoichiometric. A learned potential (PET-OMat) chose its cut and starting positions, from which r²SCAN relaxed it. A reconstruction may have been missed, and no other thickness was tried.", "The remaining notes are on the crystal's structure and ground state.", "A real form can lie above another if it is made at high pressure or temperature. DFT can also misrank two forms, as r²SCAN puts rutile above anatase, and hcp Co above bcc."], "caution": "Some of these results are doubtful; see the notes after them.", "values": {"surface_energy_J_per_m2": 0.98, "work_function_eV": 2.46, "tensile_surface_stress_averaged_over_directions_N_per_m": 0.8, "outer_atoms_move_out_from_slab_middle_A": {"Ba": -0.04}}, "structure": {"origin_choice": 2, "cell": {"a": 7.859}, "sites": [["Ba", "8a", 0.125, 0.125, 0.125], ["Rh", "16d", 0.5, 0.5, 0.5]], "relaxed_in": "r²SCAN", "starting_structure": "a calculated one from the Materials Project", "slab": {"atoms": 36, "thickness_A": 11.8, "surface_cell": {"a": 7.86, "b": 7.86, "gamma": 90.0}}}, "ground_state": {"method": "r²SCAN", "program": "dft", "energy_above_hull_meV_per_atom": 42, "magnetic_order": "ferromagnetic"}, "notes_on_the_results": {"notes": ["The slab loses the crystal's weak moments, of up to 0.28 μB, so its energy is counted from the crystal without them. A run can lose moments even where they would lower its energy, so a slab with moments may be lower.", "Another cut of this face gives 1.06 J/m², as the mean of its two sides.", "Another cut of this face gives 0.99 J/m².", "The remaining notes are on the crystal's structure and ground state.", "The crystal lies 42 meV per atom above another structure of this formula, one from our own calculations in space group P4_332.", "DFT often gives a metal weak moments that the real one lacks, so this one's may not be real."]}, "run_times": {"this_property": ["The learned potential PET-OMat, first guess at the structure, which DFT may not use (6 atoms): 15 s on 4 vCPUs (AMD EPYC).", "The learned potential PET-OMat, screening and relaxations of candidate slabs, 3 runs (at most 96 atoms): from 36 s (1 face) to 5.2 min (7 faces) on 16 vCPUs (AMD EPYC), summing to 6.8 min.", "r²SCAN relaxation in a fixed cell, 9 runs (spin-polarised, cell with vacuum): from 46 s (18 atoms, 49 k-points, 4 steps) to 3.2 min (36 atoms, 28 k-points, 6 steps) on 16 vCPUs (AMD EPYC), summing to 21 min.", "r²SCAN single point, 9 runs: from 26 s (12 atoms, 833 k-points) to 4.0 min (12 atoms, 900 k-points, spin-polarised) on 16 vCPUs (AMD EPYC), summing to 15 min.", "r²SCAN single point, 4 runs (6 atoms): from 54 s (1,700 k-points) to 3.4 min (1,680 k-points, spin-polarised) on 4 vCPUs (AMD EPYC), summing to 8.2 min.", "r²SCAN single point (36 atoms, 50 k-points, spin-polarised, cell with vacuum): 12 min on 16 vCPUs (AMD EPYC).", "Together these used 15 vCPU-hours.", "These runs were for 6 cuts of its faces together."]}}